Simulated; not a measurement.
{"formula": "CsKTl2Cl4", "space_group": "P2/m", "property": "electric field gradients and quadrupole couplings", "method": {"name": "r²SCAN+rVV10", "program": "dft", "known_error": "In our tests on 74 crystals, 83 quadrupole couplings of various elements lay typically 10% from the measured ones, and within 25% four times in five, though small ones can be far off."}, "notes": ["The gradients are for atoms at rest. Vzz is the tensor's principal value of largest size. A coupling is the size of eQVzz/h, for the isotope's tabulated quadrupole moment Q (Stone, IAEA, INDC(NDS)-0833, 2021). A site's number counts its element's sites in the structure's order.", "Spin–orbit coupling is left out, which can move the gradients at and beside Tl. In our tests it moved some heavy elements' by next to nothing, and Bi's in Bi₂Se₃ by over half.", "We haven't compared a gradient at Tl1 and Tl2 with measurement, so the known error doesn't cover it.", "The remaining notes are on the crystal's structure and ground state.", "Without spin–orbit coupling, the gap in r²SCAN+rVV10 of a halide of Tl or Pb is typically about 10% too narrow.", "With spin–orbit coupling a gap in r²SCAN+rVV10 is usually too narrow, so it needn't be nearer the real one than the gap without."], "caution": "Some of these results are doubtful; see the notes after them.", "structure": {"cell": {"a": 7.915, "b": 4.579, "c": 7.992, "beta": 109.39}, "sites": [["Cs", "1a", 0, 0, 0], ["K", "1f", 0, 0.5, 0.5], ["Tl", "1e", 0.5, 0.5, 0], ["Tl", "1g", 0.5, 0, 0.5], ["Cl", "2m", 0.2512, 0, 0.7379], ["Cl", "2n", 0.261, 0.5, 0.2676]], "relaxed_in": "r²SCAN+rVV10", "starting_structure": "a calculated one from the Alexandria database"}, "values": {"sites": {"Cs": {"Vzz_1e21_V_per_m2": -2.52, "asymmetry": 0.91, "isotope": "133Cs", "quadrupole_coupling_size_MHz": 0.209, "highest_NQR_line_MHz": 0.041}, "K": {"Vzz_1e21_V_per_m2": 0.46, "asymmetry": 0.84, "isotope": "39K", "quadrupole_coupling_size_MHz": 0.671, "highest_NQR_line_MHz": 0.373}, "Tl1": {"Vzz_1e21_V_per_m2": -1.99, "asymmetry": 0.69}, "Tl2": {"Vzz_1e21_V_per_m2": -1.55, "asymmetry": 0.67}, "Cl1": {"Vzz_1e21_V_per_m2": -1.42, "asymmetry": 0.18, "Vzz_axis": "along its bonds to Cs and Tl", "isotope": "35Cl", "quadrupole_coupling_size_MHz": 2.81, "highest_NQR_line_MHz": 1.41}, "Cl2": {"Vzz_1e21_V_per_m2": 1.41, "asymmetry": 0.11, "Vzz_axis": "along its bonds to K and Tl", "isotope": "35Cl", "quadrupole_coupling_size_MHz": 2.78, "highest_NQR_line_MHz": 1.39}}}, "ground_state": {"method": "r²SCAN+rVV10", "program": "dft", "energy_above_hull_meV_per_atom": 49, "magnetic_order": "none"}, "notes_on_the_results": {"notes": ["By Löwdin's projections, Cl1's p orbital along the axis of Vzz holds 1.83 electrons, and the two across it 1.86 each on average; Cl2's p orbital along the axis of Vzz holds 1.85 electrons, and the two across it 1.82 each on average. These counts move charge from anions to cations, so they compare only between sites with like neighbours, and to about 0.03 electron. In our tests an imbalance of under 0.2 electron followed the gradient poorly.", "Where the asymmetry is near 1, Vzz's sign and axis say little."]}, "run_times": {"this_property": ["r²SCAN+rVV10 single point with electric field gradients (8 atoms, 128 k-points): 32 s on 4 vCPUs (Intel Xeon).", "r²SCAN+rVV10 single point (8 atoms, 128 k-points): 42 s on 4 vCPUs (Intel Xeon).", "Together these used 4.9 vCPU-minutes."]}}